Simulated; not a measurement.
{"material": "amorphous Ni₂₉Ti₂₇Cu₂₂P₂₂", "family": "amorphous metals", "design": {"base": "Ni", "second": "Cu", "second_percent": 22, "third": "P", "third_percent": 22, "fourth": "Ti", "fourth_percent": 27}, "nominal_atomic_percent": {"Cu": 22.0, "Ni": 29.0, "P": 22.0, "Ti": 27.0}, "method": "One cell of this glass, which learned potentials quenched from the melt and DFT then relaxed. One cell's values scatter about the glass's. So fast a quench leaves more disorder than a real glass has, and the composition may really crystallise or unmix. VASP then calculated the cells in r²SCAN at one k-point, without spin. A cell counts as relaxed if no force is over 0.15 eV/Å. For the moduli, our DFT code relaxed the atoms of this cell further, to a tolerance of 0.01 eV/Å, in r²SCAN at one k-point, at VASP's volume and with spin treated as in VASP. No atom moved by more than 0.03 Å. Our DFT code then relaxed the atoms again under each of six strains, at ±1%. A cell gives no moduli if an atom then moves by over 0.15 Å. One k-point is coarse for a metal, so a finer mesh could move the moduli either way. The moduli are Voigt's averages, an upper bound. Neighbours are counted within the mean of their solid-angle shells (but within 0.4 Å of the sum of their covalent radii for a pair of B or P with B, Si, P or Ge), and their means are over the atoms. The mean bond length averages each kind of bond's median. The formation energy is from the elements' crystals and molecules, whose runs had their own cutoff and k-meshes, with no correction.", "check_against_measurements": {"summary": "Against measurements on amorphous metals, this method's mean error, and its root-mean-square error in a change, were: density 3% high and 9% (31 cases); Young's modulus 9% low and 17% (58 cases, and 2 with no value). Over amorphous materials of all sorts, they were 1% high and 2% for 50 bond lengths, and 1% high and 13% for 53 coordination numbers. No formation energy or thermal conductivity was compared. Magnetisations were compared almost only for alloys rich in Fe, Co and Ni. The spins start parallel, so a dilute alloy can keep a moment here and really be no ferromagnet, as Co₄₅Y₅₅ did, with 0.12 T. Moduli for which DFT relaxed the atoms under strain, as here, weren't compared with measurements. In those that were, a learned potential proposed how the atoms shift, which relaxes them less fully, and so gives stiffer values. So this record's method is probably further below measured moduli, on average, than that comparison shows.", "properties": {"density": {"bar": "missed, with an error in a change of 9%, against a bar of 5.5% and 80% for predicting no change", "least_change_taken_as_resolved": "10%"}, "Young's modulus": {"bar": "unchecked", "least_change_taken_as_resolved": "22%"}}}, "atoms_in_the_cell": {"Cu": 22, "Ni": 29, "P": 22, "Ti": 27}, "density_g_per_cm3": 6.541, "youngs_modulus_gpa": 126.398, "mean_coordination": 11.34, "mean_bond_length_angstrom": 2.598, "formation_energy_ev_per_atom": -0.525, "bulk_modulus_gpa": 157.074, "shear_modulus_gpa": 46.27, "failures": [], "structure_from_the_learned_potential": {"cubic_cell_side_angstrom": 10.91, "positions_angstrom": {"Cu": [[10.283, 7.659, 10.241], [3.404, 5.743, 6.781], [0.387, 8.368, 1.313], [5.811, 5.16, 7.299], [8.926, 7.516, 8.161], [0.583, 7.122, 3.514], [10.744, 10.105, 10.641], [10.239, 5.803, 6.787], [0.47, 7.93, 8.04], [1.116, 3.046, 3.991], [4.021, 9.43, 9.842], [4.622, 1.017, 6.277], [2.111, 7.491, 10.192], [1.261, 4.983, 2.47], [3.231, 4.059, 5.072], [0.378, 5.787, 9.123], [1.144, 5.258, 4.999], [5.676, 7.877, 10.86], [10.762, 4.894, 0.38], [8.121, 8.781, 10.186], [1.582, 9.654, 9.173], [3.746, 3.231, 7.344]], "Ni": [[4.383, 6.836, 8.982], [2.692, 10.805, 5.35], [2.017, 1.104, 2.588], [8.791, 1.515, 8.905], [10.07, 1.417, 6.834], [9.603, 2.23, 4.551], [6.781, 10.634, 9.381], [5.029, 7.349, 6.489], [1.621, 7.244, 6.048], [3.422, 3.163, 2.606], [4.493, 4.165, 9.48], [0.781, 10.278, 6.865], [5.25, 8.564, 2.441], [3.727, 8.725, 4.771], [9.066, 9.433, 1.44], [5.776, 9.639, 5.915], [1.573, 3.063, 0.981], [9.19, 0.819, 0.435], [7.851, 3.153, 3.033], [2.95, 0.487, 8.258], [5.329, 5.512, 4.814], [9.411, 6.772, 1.695], [9.091, 10.661, 5.377], [10.354, 9.363, 3.544], [0.491, 0.947, 8.881], [8.806, 3.199, 10.84], [6.861, 0.693, 4.711], [1.446, 4.44, 7.299], [4.593, 1.228, 1.404]], "P": [[7.373, 8.064, 1.41], [5.036, 10.407, 7.98], [5.634, 7.736, 4.433], [7.214, 1.608, 10.481], [8.176, 5.428, 7.937], [2.181, 7.101, 1.702], [6.449, 1.51, 2.612], [7.948, 9.107, 6.534], [10.712, 3.558, 6.021], [3.664, 2.815, 0.29], [0.154, 10.823, 1.938], [5.927, 2.72, 7.113], [7.327, 4.545, 4.629], [10.86, 2.302, 10.525], [9.206, 7.263, 3.825], [5.824, 5.637, 10.355], [3.097, 1.839, 4.465], [1.48, 9.036, 4.96], [4.72, 4.849, 2.783], [4.124, 10.019, 1.162], [8.747, 4.581, 1.598], [2.643, 5.507, 8.98]], "Ti": [[10.391, 2.563, 2.086], [8.238, 5.959, 10.446], [4.733, 10.839, 3.675], [9.716, 4.869, 3.964], [6.034, 3.598, 0.98], [10.166, 8.295, 5.815], [7.03, 3.637, 9.103], [2.019, 3.167, 9.395], [1.621, 1.877, 6.749], [5.502, 2.9, 4.516], [2.291, 9.409, 2.679], [0.394, 0.483, 4.488], [6.953, 6.062, 2.713], [7.596, 9.082, 3.83], [8.232, 3.415, 6.476], [6.337, 8.307, 8.29], [3.216, 6.533, 3.884], [3.183, 8.768, 7.326], [8.726, 0.535, 2.945], [7.64, 6.708, 5.748], [7.279, 0.61, 7.128], [3.468, 5.347, 0.656], [6.652, 10.457, 0.989], [2.222, 0.577, 0.025], [9.616, 10.066, 8.292], [10.105, 3.562, 8.526], [4.897, 1.608, 9.361]]}}, "structure_relaxed_by_dft": {"cubic_cell_side_angstrom": 10.881, "positions_angstrom": {"Cu": [[10.251, 7.69, 10.143], [3.405, 5.698, 6.836], [0.404, 8.285, 1.272], [5.795, 5.202, 7.334], [8.907, 7.481, 8.116], [0.597, 7.069, 3.471], [10.688, 10.056, 10.632], [10.189, 5.767, 6.742], [0.554, 7.808, 7.936], [1.12, 3.045, 3.997], [3.98, 9.381, 9.855], [4.575, 0.977, 6.258], [2.034, 7.456, 10.209], [1.259, 4.955, 2.471], [3.196, 4.077, 5.109], [0.31, 5.735, 9.124], [1.106, 5.271, 5.021], [5.727, 7.894, 10.799], [10.719, 4.819, 0.398], [8.104, 8.81, 10.135], [1.523, 9.599, 9.139], [3.694, 3.17, 7.335]], "Ni": [[4.347, 6.862, 8.995], [2.648, 10.85, 5.179], [2.153, 1.06, 2.662], [8.745, 1.432, 8.89], [10.046, 1.396, 6.806], [9.511, 2.208, 4.545], [6.702, 10.603, 9.37], [4.946, 7.352, 6.453], [1.805, 7.265, 5.936], [3.403, 3.222, 2.641], [4.485, 4.18, 9.402], [0.821, 10.27, 6.836], [5.158, 8.518, 2.429], [3.649, 8.715, 4.731], [9.04, 9.405, 1.451], [5.787, 9.63, 5.876], [1.591, 3.044, 1.018], [9.188, 0.814, 0.429], [7.839, 3.159, 3.014], [2.925, 0.492, 8.315], [5.328, 5.496, 4.802], [9.418, 6.714, 1.627], [9.088, 10.584, 5.385], [10.394, 9.291, 3.488], [0.494, 0.939, 8.885], [8.772, 3.151, 10.795], [6.9, 0.69, 4.708], [1.414, 4.443, 7.318], [4.559, 1.274, 1.477]], "P": [[7.361, 8.046, 1.449], [5.022, 10.386, 7.966], [5.583, 7.756, 4.429], [7.177, 1.573, 10.478], [8.17, 5.387, 7.929], [2.227, 7.087, 1.692], [6.451, 1.515, 2.611], [7.93, 9.06, 6.543], [10.685, 3.518, 6.002], [3.666, 2.827, 0.284], [0.19, 10.827, 1.927], [5.883, 2.719, 7.067], [7.325, 4.542, 4.634], [10.84, 2.308, 10.515], [9.177, 7.215, 3.775], [5.822, 5.642, 10.262], [3.165, 1.907, 4.467], [1.407, 9.091, 4.979], [4.782, 4.873, 2.731], [4.091, 10.045, 1.169], [8.675, 4.544, 1.559], [2.598, 5.534, 9.022]], "Ti": [[10.384, 2.524, 2.084], [8.218, 5.952, 10.389], [4.772, 10.775, 3.672], [9.694, 4.836, 3.902], [6.017, 3.631, 0.967], [10.139, 8.227, 5.745], [7.01, 3.591, 9.085], [1.997, 3.207, 9.399], [1.598, 1.857, 6.746], [5.496, 2.905, 4.472], [2.276, 9.388, 2.673], [0.322, 0.496, 4.436], [6.997, 6.065, 2.758], [7.59, 9.045, 3.874], [8.203, 3.401, 6.462], [6.283, 8.284, 8.241], [3.235, 6.463, 3.838], [3.194, 8.882, 7.276], [8.711, 0.538, 2.919], [7.592, 6.686, 5.784], [7.264, 0.599, 7.111], [3.5, 5.332, 0.639], [6.625, 10.427, 1.016], [2.156, 0.595, 0.085], [9.666, 10.013, 8.245], [10.045, 3.499, 8.5], [4.859, 1.626, 9.334]]}}, "run_times": ["tight r²SCAN relaxation in our DFT code, 6 runs (100 atoms): 29 to 57 s each on 16 vCPUs (AMD EPYC, Intel Xeon).", "r²SCAN relaxations in our DFT code at a strain of each sign, 27 runs (100 atoms): 56 to 171 s each on 16 vCPUs (AMD EPYC, Intel Xeon)."]}